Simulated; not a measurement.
{"formula": "BaAg2TiS4", "space_group": "I222", "property": "spin–orbit splittings at the band edges", "method": {"name": "r²SCAN with spin–orbit coupling", "program": "dft", "known_error": "In our tests on 11 semiconductors with no atom heavier than tellurium, r²SCAN's split-off energies were typically 5% under the measured ones (in Carrier and Wei, arXiv:cond-mat/0403409), while its gaps are usually too narrow, and its spin splittings have had only one test against measurement (Sakano et al., arXiv:1205.3005)."}, "notes": ["The bands, and so the gap, were made self-consistent with spin–orbit coupling, with no atom moved.", "Coordinates of k are in the reciprocal axes of the conventional cell.", "The remaining notes are on the crystal's structure and ground state.", "r²SCAN puts Cu's and Ag's filled d levels too high, so such a compound's gap is typically 0.6 to 1.1 eV too narrow, and can close."], "caution": "Some of these results are doubtful; see the notes after them.", "values": {"r²SCAN_gap_without_the_coupling_eV": 0.59, "r²SCAN_gap_with_the_coupling_eV": 0.59, "valence_top_at": "zone-boundary point k = (0, 0, 1)", "conduction_bottom_at": "zone-boundary point k = (0, 0, 1)", "valence_spin_splitting_meV": 0, "valence_spin_splitting_coefficient_α_eV_Å": 0.14, "conduction_spin_splitting_meV": 0, "conduction_spin_splitting_coefficient_α_eV_Å": 0.09}, "structure": {"cell": {"a": 6.551, "b": 7.21, "c": 8.194}, "sites": [["Ag", "4i", 0, 0, 0.3199], ["Ba", "2b", 0.5, 0, 0], ["Ti", "2d", 0, 0.5, 0], ["S", "8k", 0.1892, 0.3102, 0.837]], "relaxed_in": "r²SCAN", "starting_structure": "a calculated one from the Alexandria database"}, "ground_state": {"method": "r²SCAN", "program": "dft", "energy_above_hull_meV_per_atom": 2, "magnetic_order": "none"}, "notes_on_the_results": {"notes": ["r²SCAN's gap with the coupling, 0.59 eV, is well under HSE06's with spin–orbit coupling, 1.26, which can make the spin splittings many times too large.", "Without the coupling, neither edge is a threefold level that lies clear of the other bands, so no split-off energy is given.", "Spins at the valence edge: the band's two branches lie within 1 meV of each other. Near the zone-boundary point k = (0, 0, 1) they part by 2αk, with a linear coefficient α of 0.14 eV Å along [0 0 1], 0.09 along [0 1 0], and next to nothing at right angles to both. The spins turn the opposite way to k as k goes round the point, in Dresselhaus's pattern. Their component along any one axis makes up at most 72% of their squared length, with each direction of k weighted by its splitting squared. Rashba's pattern makes up 0% of the spins' squared length, with the same weights.", "Spins at the conduction edge: the band's two branches lie within 1 meV of each other. Near the zone-boundary point k = (0, 0, 1) they part by 2αk, with a linear coefficient α of 0.09 eV Å along [0 0 1] and next to nothing across it. The spins keep mostly to one axis, along [0 0 1]. Their component along it makes up 98% of their squared length, with each direction of k weighted by its splitting squared. Rashba's pattern makes up 0% of the spins' squared length, with the same weights."]}, "run_times": {"this_property": ["r²SCAN+SOC single point with band energies (8 atoms, 96 k-points, with a search for the band edges over many further k-points): 33 s on 16 vCPUs (AMD EPYC)."]}}